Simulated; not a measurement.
{"formula": "CrTi5N6", "space_group": "C2/m", "property": "magnetic ground state among collinear orders", "method": {"name": "r²SCAN", "program": "dft", "known_error": "On metals of V to Ni other than oxides and halides in our tests, it told rightly whether a magnet has a net moment or is an antiferromagnet in 82 of 96, made strong magnets' net moments 14% too large on average, and gave moments to 13 of 22 that have no magnetic order. Its competing phases and elements may have used one too. Put on one zero, their energies agreed within 0.13 meV per atom in nine of ten, but about one magnetic run in fifty ended in another state."}, "notes": ["The moments are spins alone, and a site's is that within a sphere whose radius is about 0.4 of its atom's shortest bond.", "A label such as Ti2 counts that element's sites, in the structure's order.", "r²SCAN can give a metal moments that are too large, or that the real one lacks, and can choose the wrong order."], "caution": "Some of these results are doubtful; see the notes after them.", "values": {"magnetic_order": "antiferromagnetic", "kind_of_order_is_decided_in_this_method": true, "net_moment_μB_per_formula_unit": 0.0, "site_moments_μB": {"Cr": [2.17, -2.17], "Ti2": [0.07, -0.07]}, "list_of_orders": [{"order": "the ground state's order (spins opposed in 3/4 of the Cr–Cr pairs at 5.17 Å and all at 5.96 Å)", "energy_meV_per_magnetic_atom": -42}, {"order": "spins opposed in half of the Cr–Cr pairs at 5.17 Å and all at 5.96 Å", "energy_meV_per_magnetic_atom": -40}, {"order": "spins opposed in 3/4 of the Cr–Cr pairs at 5.17 Å and none at 5.96 Å", "energy_meV_per_magnetic_atom": -32}, {"order": "spins opposed in 1/4 of the Cr–Cr pairs at 5.17 Å and all at 5.96 Å", "energy_meV_per_magnetic_atom": -18.6}, {"order": "parallel spins", "energy_meV_per_magnetic_atom": 0}]}, "structure": {"cell": {"a": 5.167, "b": 8.958, "c": 5.165, "beta": 109.56}, "sites": [["Cr", "2a", 0, 0, 0], ["Ti", "2d", 0, 0.5, 0.5], ["Ti", "4g", 0, 0.3336, 0], ["Ti", "4h", 0, 0.1625, 0.5], ["N", "4i", 0.2457, 0, 0.7545], ["N", "8j", 0.247, 0.1643, 0.2491]], "relaxed_in": "r²SCAN", "starting_structure": "a calculated one from the Alexandria database"}, "ground_state": {"method": "r²SCAN", "program": "dft", "energy_above_hull_meV_per_atom": 26}, "notes_on_the_results": {"notes": ["By their coarse meshes of k-points, the list's energies can be several meV off.", "Spins are opposed in 3/4 of the Cr–Cr pairs at 5.17 Å and in all at 5.96 Å.", "This is the lowest state found from seven collinear starts. The list's distances and energies, per Cr, are from rougher runs with fewer k-points, on the structure relaxed from parallel spins. With the two compared states relaxed and with the full k-points, this state lies 46 meV per Cr below parallel spins. The list leaves out further states, from −16.1 up."]}}